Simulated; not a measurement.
{"formula": "Cu2Al2Te3Se", "space_group": "C2", "property": "point defect", "of": {"defect": "Se on Te's site", "site": ["Te", "4c", 0.2498, 0.7359, 0.7594]}, "method": {"name": "HSE06 supercell at one k-point, with the atoms held where r²SCAN+rVV10 left them after a search in PBEsol, and corrected for its size", "program": "VASP 6.6.1, with our DFT code for the band gap and the permittivities, and pydefect 0.10.1 for the correction", "known_error": "This sort of defect wasn't checked systematically, but donors' levels deeper than 0.1 eV were 0.3 eV from measured ones on average, and anion vacancies' 0.5 eV."}, "notes": ["Charges from +2 to −2 were calculated, in a supercell of 48 atoms whose images lie 11.0 Å apart. There, at one mean-value k-point, away from Γ, VASP relaxed 16 defect structures with PBEsol, and then, with r²SCAN+rVV10, the best at each charge that the defect held. A relaxation stops, often at its first step in the second functional, once it is predicted to gain under 4 meV more in the first or 8 meV in the second, and that gain is counted. One that runs out of steps may have up to 50 meV left. The size correction (after Kumagai and Oba) uses a static permittivity of 9.7 to 10.1 by axis. Of two sites it is on the one that is lowest at a charge of 0, by 0.08 eV in PBEsol. Its other charges were started only there, and on another site its levels may differ.", "An electron that might trap itself beside it wasn't sought. Only the nearest neighbours are listed, so longer bonds may be left out.", "The remaining notes are on the crystal's structure and ground state.", "r²SCAN+rVV10 puts Cu's and Ag's filled d levels too high, so such a compound's gap is typically 0.6 to 1.1 eV too narrow, and can close."], "values": {"host_band_gap_eV": 2.05, "stable_charges": [0], "transition_levels": []}, "structure": {"cell": {"a": 13.076, "b": 5.901, "c": 5.909, "beta": 116.39}, "sites": [["Cu", "4c", 0.1195, 0, 0.8569], ["Al", "4c", 0.1204, 0.474, 0.3827], ["Te", "2a", 0, 0.7421, 0], ["Te", "4c", 0.2498, 0.7359, 0.7594], ["Se", "2b", 0, 0.236, 0.5]], "relaxed_in": "r²SCAN+rVV10", "starting_structure": "a calculated one from the Open Quantum Materials Database"}, "ground_state": {"method": "r²SCAN+rVV10", "program": "our DFT code", "energy_above_hull_meV_per_atom": 13, "magnetic_order": "none"}, "notes_on_the_results": {"notes": ["VASP then ran HSE06 on two of the defect's structures and on the perfect cell, with the atoms held. Those are the states that were stable in r²SCAN or might become so, and the hybrid hasn't tested any other charge. The valence-band top is the perfect cell's highest level, moved by r²SCAN's step from its k-point to the true top, and the gap of 2.0 eV is HSE06's by our DFT code. These values leave out spin–orbit coupling, which narrows the ground state's gap by 0.10 eV.", "The defect is neutral at every Fermi level, with no level found in the gap. No positive state was found to be stable in the gap. No negative state was found to be stable in the gap (though the crossing (0/−2) lies only 0.15 eV inside the conduction band).", "Counting from the valence-band top, the study from r²SCAN+rVV10's energies, in the same gap, has no level in the gap.", "At a charge of 0, it has 2 Cu at 2.44 Å and 2 Al at 2.44 Å, where Te had 2 Cu at 2.56 Å and 2 Al at 2.62 Å."]}, "run_times": {"this_property": ["Our DFT code, r²SCAN single point, 2 runs (8 atoms): 12 s (48 k-points) and 21 s (200 k-points) on 4 vCPUs (AMD EPYC).", "Our DFT code, r²SCAN single point with band energies, 3 runs (8 atoms): from 11 s (48 k-points, bands at 20 k-points) to 24 s (48 k-points, bands at 106 k-points) on 4 vCPUs (AMD EPYC), summing to 57 s.", "Our DFT code, HSE06 single point with band energies (8 atoms, 75 k-points, bands at 3 k-points): 2.0 min on 16 vCPUs (AMD EPYC).", "Our DFT code, r²SCAN DFPT Γ-point phonons, permittivity and Born charges with their ground state (8 atoms, 128 k-points, further k-points of its own for the field's response): 1.7 min on 16 vCPUs (AMD EPYC).", "pydefect, finite-size charge corrections, 15 runs: 2 to 3 s each on 4 vCPUs (AMD EPYC), summing to 41 s.", "Its runs, timed or not, include those on the perfect crystal, and the semilocal search for the defect's structures."]}}